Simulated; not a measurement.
{"formula": "TiCo4Al3", "space_group": "I4/mmm", "property": "optical response and colour of a metal", "method": {"name": "r²SCAN", "program": "dft", "known_error": "In our tests on 21 metals, its reflectance near 633 nm missed the measured one by 4 percentage points in the median, but by 19 to 28 in copper, TiN and AuAl₂, and in an earlier test by 38 in VN."}, "notes": ["The spectrum is that of independent particles, without local fields or spin–orbit coupling. The free electrons' damping isn't calculated, but taken as 0.1 eV. The transitions between bands are smeared by 0.1 eV, and their lifetimes, which would smooth peaks and dips, are left out.", "A reflectance is a flat surface's at normal incidence, and the colour is that of its mirror reflection in daylight. They and ε are means over polarisations. The film is free-standing and has that mean ε, and the sunlight is AM1.5G. The sphere is far smaller than the wavelength, and a value for a range is a mean over photon energy. The dip is the lowest clear local minimum from 390 to 750 nm, and its place is only rough.", "These are the figures of the magnetic order that is given, and can change much with that order. The plasma energy and colour can be far off if the moments are false.", "The lowest plasmon is taken as the first energy at which ε₁ rises through zero with an ε₂ under 2, or under 5 if that zero is sharp. The strongest peak of energy loss can lie far higher. Over 8 eV ε₁ often grazes zero, so the plasmon can be many eV wide, and another zero could have counted. Its energy hasn't been tested against measurement.", "The remaining notes are on the crystal's structure and ground state.", "r²SCAN puts the magnetic metals Cr, Fe and Co too low in energy beside many of their compounds, so one that has been made can seem unstable, most of all where that element is among its competing phases.", "r²SCAN can give a metal moments that are too large, or that the real one lacks, and can choose the wrong order."], "values": {"unscreened_plasma_energy_of_free_electrons_eV": 3.9, "least_unscreened_plasma_energy_over_polarisations_eV": 0.78, "polarisation_of_plasmon_and_onset": "across c", "lowest_plasmon_eV": 18.29, "interband_onset_eV": null, "reflectance_percent": {"450 nm": 48, "550 nm": 47, "633 nm": 43, "650 nm": 43}, "permittivity_at_633_nm": {"ε1": 9.8, "ε2": 15}, "dip_in_reflectance": {"wavelength_nm": 650, "reflectance_percent": 43}, "interband_ε2": {"0.5 eV": 19, "0.75 eV": 14, "1 eV": 15, "1.25 eV": 18, "1.5 eV": 20, "2 eV": 15, "3 eV": 17, "5 eV": 9.0}, "colour_CIELAB": {"L*": 74, "a*": -2, "b*": -2, "C*": 3}, "sunlight_absorbed_by_an_opaque_piece_percent": 50, "daylight_through_a_10_nm_film_percent": 25, "width_of_hyperbolic_range_eV": 0.57, "absorption_of_a_small_sphere_in_water_um2_per_um3": {"400 to 700 nm": 11, "700 to 1350 nm": 6.3}, "mean_interband_ε2_from_800_to_2500_nm": 17}, "structure": {"cell": {"a": 4.096, "c": 11.3}, "sites": [["Ti", "2a", 0, 0, 0], ["Co", "8g", 0, 0.5, 0.1262], ["Al", "2b", 0, 0, 0.5], ["Al", "4e", 0, 0, 0.2518]], "relaxed_in": "r²SCAN", "starting_structure": "a calculated one from the Alexandria database"}, "ground_state": {"method": "r²SCAN", "program": "dft", "energy_above_hull_meV_per_atom": 14, "magnetic_order": "antiferromagnetic"}, "notes_on_the_results": {"notes": ["The free electrons' plasma energy is 3.90 eV (4.7 across c and 0.8 along c). The plasmon is given for light polarised across c, where the crystal conducts best. That polarisation's ε₁ first rises through zero at 1.07 eV, but with an ε₂ of 12 that is too damped to count as a plasmon. The lowest zero that is sharp, or has little loss, is the plasmon at 18.29 eV.", "Up to 8 eV, the mean ε₂ of the transitions between bands has local peaks of 21 at 1.4 eV and 19 at 2.8 eV. For light polarised across c, the ε₂ of the transitions between bands is already over 1 at 0.3 eV, the lowest energy that is looked at, so no onset is given. A clear window, in which it stays under 1 just above the plasmon, is looked for only where the plasmon lies under 5 eV.", "At 633 nm, depending on the polarisation, it reflects 41% across c and 46% along c, a contrast of 5 points.", "Between 0.5 and 5 eV, a small sphere of it in water absorbs with its most prominent peak at 1.02 eV, where its cross-section for each volume is 6.9 μm² per μm³ and ε is −2.2 + 11i for the polarisation that absorbs most. By 5 eV that cross-section has risen further, to 56. The sphere's plasmon needs ε₁ near −3.5 and a small ε₂.", "From 0.3 eV, the lowest energy that is looked at, to 0.87 eV the crystal is hyperbolic: ε₁ is negative for one polarisation and positive for another, and in both larger in size than ε₂. The loss matters least at 0.56 eV, where ε is −60 + 29i across c and 41 + 16i along c. Its upper end is set by the negative ε₁, and just beyond it ε is −11 + 12i across c."]}, "run_times": {"this_property": ["r²SCAN single point with independent-particle optics (8 atoms, 864 k-points, 57 empty bands, k·p interpolation between the k-points, spin-polarised): 30 min on 4 vCPUs (AMD EPYC)."]}}